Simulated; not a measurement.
{"step": "Ir(EtCp)(cod)* → Ir(cod)* + (EtCp)*", "covered_by": "NH*, 9 in the cell, or 5.6 a nm²", "abbreviations": {"EtCp": "ethylcyclopentadienyl, C7H9", "cod": "1,5-cyclooctadiene, C8H12"}, "face": "Ir(111)", "about": "Part of a network of reactions for the thermal atomic layer deposition of Ir on itself. The slab was cut from the crystal at rev-vdW-DF2's lattice (a = 3.859 Å), and is 11.1 Å thick, with its lowest 67% of atoms held. In rev-vdW-DF2's tests of this slab with Cl, CO and an adatom, a finer k-mesh than the energies' moved an energy of adsorption by up to 0.02 eV (1.0%), a wider cell (where the site was the same) by 0.05 eV (2.3%), and more held layers by 0.06 eV (2.9%), where the percentages are of those energies' mean size.", "method": "Plane-wave PAW DFT in our DFT code. rev-vdW-DF2 made the structures and vibrations, from starts that learned potentials proposed, and r²SCAN+rVV10, optB88-vdW and RPBE are single points on those structures. optB88-vdW is close kin to rev-vdW-DF2, so their agreement shows little. RPBE has no dispersion, so it binds large fragments too weakly, to the slab and to each other. A star marks what is adsorbed. Energies are electronic, with no zero-point energy unless they say so. PET-MAD ran with D3 dispersion. The slab is Ir150, with its lowest 100 atoms held, in a cell of 1.61 nm² by 32.5 Å, with a dipole correction. Its k-mesh is 2×2 shifted for structures and 3×3 shifted for energies, which are extrapolated from a Gaussian smearing of 0.2 eV. Each energy had a search for lower electronic states. rev-vdW-DF2's also tested for a magnet, and the other methods have spin only where it found one. In a bond or a structure the slab's atoms are marked (s) and the layer's (l), and z is from the slab's highest atom under the layer alone. Atoms count as bonded within 1.22 times the sum of their covalent radii plus 0.1 Å, and hollows of different stacking aren't told apart. Wavenumbers are with the slab held still, so by the reduced mass the stretch of a bond to one of its atoms is too low, by up to about half where that atom is much the lighter. The layer is held still too, so the stretch of a heavy atom's bond to one of its light atoms can be several times too low. The layer's copies are spectators, and whatever the equation names is added to them. Every structure has that same count, which stay whole on the slab but are arranged anew, and its energy is taken against the layer alone, as its own search arranged it, which needn't be the lowest way. What is added can squeeze the spectators into the rest of a small cell, which can cost more than on a wide face at this coverage. Only a metal atom that is added, bare or in a complex, may bond to spectators, and not if one of its ligands is their like. Any other bond to one counts as another species, and so as another step. Whether such a layer would form, or last at a process's temperature, isn't tested here. Each reactant and product is at its lowest found, in a cell of its own with the whole layer. But Ir(EtCp)(cod)* was sought by landing the free molecule, so a lower form may lie behind a barrier. A path may pass through such a form, and the values still count from the given one.", "the_layer_alone_in_rev-vdW-DF2": {"copies_by_their_bonds": {"N to 3 Ir": 9}}, "search": "The learned potential PET-MAD began 32 scans, tried tops in 80 further arrangements of the spectators, and refined the lowest. DFT tried 4 of its lowest paths, and a lower one may exist. Moves between sites, of the spectators too, are taken to be faster than the step.", "known_errors": ["Against 15 barriers of small molecules on Ru, Rh, Ir and NiAl, derived from measurements (three are those of functionals that match molecular beams, one of them RPBE), the mean absolute error was 0.41 eV (46% of the mean size) in rev-vdW-DF2, 0.50 (55%) in r²SCAN+rVV10, 0.35 (39%) in optB88-vdW and 0.16 (18%) in RPBE. On average rev-vdW-DF2 put the 7 from the gas 0.56 eV (77%) too low, the 5 splittings on the surface 0.29 eV (31%) too low and the 3 recombinations 0.28 eV (22%) too high. In rev-vdW-DF2, 29 differences between them of over 0.2 eV (0.87 on average) were 58% off, and 86% had the right sign. So rev-vdW-DF2 missed our pass mark (0.2 eV and 25%, with differences under 50% off and 85% right in sign). RPBE met it. Trends between faces are barely tested. No measured case had a halogen, a precursor or a large ligand, or was on Mo or a silicide.", "In all 26 whole reactions that were checked against tabulated enthalpies (of metal halides, carbonyls and RuO₄), all four methods put the way from the gaseous precursor to the film too far uphill, by a mean 1.6 to 1.9 eV a molecule (47% to 57% of the mean size). Their spread doesn't show this error, and how it's shared among the steps is unknown.", "That check is of clean faces. Among spectators only two values were checked, water's binding among O on Ru and CO's barrier to burning among O on Rh (with 0.44 of a layer, against the measured 0.5), and the mean absolute error was 0.18 eV (20% of the mean size) in rev-vdW-DF2, 0.33 (37%) in r²SCAN+rVV10, 0.18 (21%) in optB88-vdW and 0.27 (30%) in RPBE. These are too few for a pass.", "A lower arrangement may exist. A fragment that is no step's reactant has seldom had such a start.", "Of 161 random states and tops on covered faces, a search twice as long from another seed found one lower by over 0.1 eV for 29 (18%), by 1.12 eV at most, and only a higher one for 25. It found one for 1 of the 2 that had none.", "In 14 random cases with no spin in the narrower cells, VASP's r²SCAN+rVV10 gave the saddles' heights over their two ends within 0.008 eV of this program's on average (1.0% of their mean size), and 0.04 eV at worst."], "outcome": "On the lowest proposed path DFT couldn't converge this step's saddle, so the barrier is only an estimate, which may be too high or too low. The top is no stationary point: DFT relaxed it with its reacting coordinates held where PET-MAD's path was highest, and with springs on any other bond within the adsorbate that was about to part. ", "top_above_the_reactants_eV": {"clean": {"r²SCAN+rVV10": 0.89, "optB88-vdW": 0.9, "RPBE": 1.37}}, "top_above_the_free_molecule_eV": {"clean": {"r²SCAN+rVV10": -0.77, "optB88-vdW": -0.56, "RPBE": 1.62}}, "in_rev-vdW-DF2": {"apart": {"Ir(EtCp)(cod)*": "it lies clear of the slab"}, "at_the_top": {"bonds_to_the_slab_Å": {"C10–Ir(s)": [2.3]}, "own_bonds_Å": {"C2–C6": 1.54, "C6–C9": 1.5, "Ir1–C10": 2.45, "C9–C10": 1.46, "Ir1–C12": 2.25, "C10–C12": 1.49, "C12–C14": 1.42, "C9–C16": 1.4, "C14–C16": 1.4, "Ir1–C18": 2.13, "Ir1–C20": 2.12, "C18–C20": 1.43, "C20–C22": 1.52, "C22–C25": 1.54, "Ir1–C28": 2.12, "C25–C28": 1.52, "Ir1–C30": 2.1, "C28–C30": 1.44, "C30–C32": 1.52, "C18–C35": 1.52, "C32–C35": 1.54}, "bader_charge_e": -0.07, "bader_charges_e": {"Ir1": 0.43, "C2": 0.02, "C6": 0.04, "C9": -0.03, "C10": -0.2, "C12": -0.17, "C14": -0.04, "C16": -0.06, "C18": -0.12, "C20": -0.09, "C22": 0.05, "C25": 0.05, "C28": -0.07, "C30": -0.07, "C32": 0.05, "C35": 0.05}, "work_function_eV": {"the_layer_alone": 3.59, "with_it": 3.46}, "wavenumbers_cm-1": "30 41 43 60 64 73 84 92 112 126 149 175 179 188 212 253 257 265 301 318 353 393 395 397 486 494 523 559 583 598 663 678 679 691 722 773 777 797 799 816 818 823 859 860 882 884 890 944 947 961 964 977 983 986 1012 1038 1044 1047 1055 1068 1124 1132 1149 1164 1183 1205 1205 1208 1229 1271 1276 1285 1302 1304 1306 1318 1335 1340 1346 1398 1407 1418 1425 1428 1432 1438 1438 1449 1460 1464 2499 2892 2898 2899 2919 2926 2931 2935 2937 2937 2959 2962 2973 2979 2982 2984 2990 2995 3001 3078 3103", "to_the_nearest_spectators_Å": ["H21–H(l) 1.95", "C9–H(l) 2.36", "Ir1–H(l) 2.42"]}}, "notes": ["Ir(EtCp)(cod)* is bound differently on the clean face (C to 1 Ir), so the two faces' values are of unlike states.", "On the clean face, the saddle's mode hardly changes the reacting Ir–C distance, so it's mainly another motion, such as a turn, a slide or an approach to the slab.", "In RPBE the reactant lies above the free molecule at this structure, so barriers and rates from that state mean little there."], "run_times": ["a search for a fragment's layers with the learned potential PET-MAD (200 atoms): 5,851 s on 16 vCPUs (AMD EPYC).", "anneals by molecular dynamics, and relaxations with a learned potential, and not DFT (168 atoms): 184 s on one shared H100.", "relaxations with a learned potential, and not DFT (168 atoms): 2 s on one shared H100.", "rev-vdW-DF2 relaxation of a slab in our DFT code, 5 runs (168 atoms): 226 to 295 s each on 16 vCPUs (AMD EPYC).", "a run of our DFT code that needed more memory, 2 runs (168 atoms): 299 to 315 s each on 16 vCPUs (AMD EPYC).", "rev-vdW-DF2 single point on a slab in our DFT code, with a search for lower electronic states, 3 runs (168 to 205 atoms): 791 to 1,170 s each on 32 vCPUs (AMD EPYC).", "a search for a fragment's poses with the learned potential PET-MAD (187 atoms): 888 s on 16 vCPUs (AMD EPYC).", "a search for a step's saddles with the learned potential PET-MAD, 2 runs (187 to 205 atoms): 2,941 to 7,293 s each on 16 vCPUs (AMD EPYC).", "a search for a fragment's poses among spectators with the learned potential PET-MAD (205 atoms): 1,094 s on 16 vCPUs (Intel Xeon).", "rev-vdW-DF2 search for a saddle and its ends in our DFT code, with the learned potential PET-MAD choosing the steps (205 atoms): 12,890 s on 16 vCPUs (Intel Xeon).", "r²SCAN+rVV10 single point on a slab in our DFT code, with a search for lower electronic states (168 atoms): 865 s on 16 vCPUs (AMD EPYC).", "optB88-vdW single point on a slab in our DFT code, with a search for lower electronic states (168 atoms): 313 s on 16 vCPUs (AMD EPYC).", "RPBE single point on a slab in our DFT code, with a search for lower electronic states (168 atoms): 285 s on 16 vCPUs (AMD EPYC).", "rev-vdW-DF2 single point on a slab in our DFT code, with a search for lower electronic states (168 atoms): 105 s on 16 vCPUs (AMD EPYC).", "r²SCAN+rVV10 single point on a slab in our DFT code, with a search for lower electronic states (205 atoms): 437 s on 32 vCPUs (AMD EPYC).", "optB88-vdW single point on a slab in our DFT code, with a search for lower electronic states (205 atoms): 150 s on 32 vCPUs (AMD EPYC).", "RPBE single point on a slab in our DFT code, with a search for lower electronic states (205 atoms): 275 s on 32 vCPUs (Intel Xeon).", "rev-vdW-DF2 force constants of an adsorbate by finite differences in our DFT code, 7 runs (205 atoms): 2,228 to 4,205 s each on 16 vCPUs (AMD EPYC, Intel Xeon)."]}